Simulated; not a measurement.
{"formula": "Ca3ZnAl3Ge2", "space_group": "P-62m", "property": "Bader charges", "method": {"name": "r²SCAN, with Bader's analysis of the density", "program": "our DFT code", "known_error": "In our tests on over 100 crystals, our DFT code's and VASP's mean charges of an element differed by 0.01 e in the median, and by about 0.3 e at most, in perchlorates, where our DFT code's match a calculation with all the electrons."}, "notes": ["A Bader charge is not an oxidation state: in a salt it's usually smaller, and in an alloy it also counts how the atoms share the space.", "Our own script averages the atoms' charges, and gives any maximum of the density on a bond between two like atoms of a non-metal or metalloid to those atoms.", "Electrons between the atoms, as in an electride, count as an atom's unless the density has a maximum there."], "values": {"mean_charges_e": {"Ca": 1.33, "Zn": -1.25, "Al": 0.45, "Ge": -2.04}, "mean_basin_volumes_Å3": {"Ca": 13.8, "Zn": 24.6, "Al": 18.0, "Ge": 33.6}}, "structure": {"cell": {"a": 7.031, "c": 4.371}, "sites": [["Ca", "3f", 0.4191, 0, 0], ["Zn", "1a", 0, 0, 0], ["Al", "3g", 0.7616, 0, 0.5], ["Ge", "2d", "1/3", "2/3", 0.5]], "relaxed_in": "r²SCAN", "starting_structure": "a calculated one from the Alexandria database"}, "ground_state": {"method": "r²SCAN", "program": "our DFT code", "energy_above_hull_meV_per_atom": 9, "magnetic_order": "none"}, "run_times": {"this_property": ["Our DFT code, r²SCAN single point with Bader charges (9 atoms, 539 k-points): 20 s on 4 vCPUs (AMD EPYC)."]}}